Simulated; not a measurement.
{"formula": "FrNa2PS4", "space_group": "I-42m", "property": "relaxed structure and formation energy", "method": {"name": "r²SCAN+rVV10", "program": "dft", "known_error": "On compounds with a large volume per atom in our tests, it missed measured formation enthalpies by 0.06 eV per atom and volumes by 1.7% on average."}, "notes": ["A learned potential took the relaxation's first steps, and DFT finished it. No distortion of lower symmetry was looked for, except any that an order of spins or orbitals brings, so the crystal may be unstable against one.", "The values with spin–orbit coupling rest on a further run, with no atom moved. All the others leave it out.", "The hull is built from a list of measured and predicted phases of these elements, in the same method. Most of those were relaxed by a learned potential and then loosely by DFT, which in a few left the potential's cell as it was.", "Our list of phases has no other structure of this formula, so none was compared.", "Nearly all the compounds of Fr from which the hull is built are copies of like elements' compounds, so a missing competing phase is likelier than usual.", "Francium has no stable isotope, so this crystal is radioactive.", "The gap in r²SCAN+rVV10 is typically 20 to 30% too narrow, by our tests."], "values": {"formation_energy_eV_per_atom": -1.069, "energy_above_hull_meV_per_atom": 35, "band_gap_eV": 2.93, "gap_is_direct": false, "least_direct_gap_eV": 3.02, "density_g_per_cm3": 3.25, "volume_Å3_per_atom": 27.37, "magnetic_order": "none", "formation_energy_with_spin_orbit_eV_per_atom": -1.07, "band_gap_with_spin_orbit_eV": 2.91, "least_direct_gap_with_spin_orbit_eV": 3.0, "dimensions_of_bonding": 3, "is_polar": false, "nearest_neighbours_Å": {"P–S": 2.05, "Na–S": 2.83, "Fr–S": 3.51}, "neighbours": {"Fr": "8 S (4 at 3.51 and 4 at 3.62 Å) [distorted FrS₈ triangular dodecahedron]", "Na": "4 S at 2.83 Å [NaS₄, with angles of 97 and 138°]", "P": "4 S at 2.05 Å", "S": "1 P at 2.05 Å, 2 Na at 2.83 Å and 2 Fr at 3.51 and 3.62 Å"}, "lowest_mixture_of_other_formulas": [{"formula": "Na3PS4", "space_group": "P-42_1c", "share_of_atoms": 0.667, "formation_energy_eV_per_atom": -1.061, "structure_is_from": "the Materials Project"}, {"formula": "Fr3PS4", "space_group": "Pnma", "share_of_atoms": 0.333, "formation_energy_eV_per_atom": -1.189, "structure_is_by_analogy": true}], "energy_above_that_mixture_meV_per_atom": 35}, "structure": {"cell": {"a": 7.092, "c": 8.705}, "sites": [["Fr", "2a", 0, 0, 0], ["Na", "4d", 0, 0.5, 0.25], ["P", "2b", 0, 0, 0.5], ["S", "8i", 0.1691, 0.1691, 0.3673]], "relaxed_in": "r²SCAN+rVV10", "before_relaxation": {"source": "a guess, made by putting other elements into another crystal's structure, with its cell estimated from like compounds, by learned potentials and a fit to DFT's volumes", "space_group": "I-42m", "cell": {"a": 7.119, "c": 8.777}, "sites": [["Fr", "2a", 0, 0, 0], ["Na", "4d", 0, 0.5, 0.25], ["P", "2b", 0, 0, 0.5], ["S", "8i", 0.1691, 0.1691, 0.3665]]}}, "notes_on_the_results": {"notes": ["Through its 4 S, Na shares corners with 4 Na (Na–S–Na 125°) and 4 P. Through its 4 S, P shares corners with 8 Na. That count leaves out Fr.", "The formation energy is relative to bcc Fr (a calculated form, as the solid has never been made), bcc Na, black P (measured enthalpies usually start from red P or else from white P, which lies higher) and orthorhombic S₈.", "The relaxed crystal is itself among the listed phases, one built by analogy with a form of CsNa₂PS₄.", "No moments survive from a start with parallel spins.", "The band gap is indirect, from the zone-boundary point k = (0.5, 0.5, 0) to the zone-boundary point k = (0, 0, 1). The least direct gap lies at the zone-boundary point k = (0, 0, 1). Here k is in the reciprocal axes of the conventional cell."]}, "run_times": {"relaxation_and_ground_state": ["The learned potential PET-MAD, first guess at the structure, which DFT may not use (8 atoms): 12 s on 4 vCPUs (AMD EPYC).", "r²SCAN+rVV10 single point, 3 runs (8 atoms): from 14 s (3×3×3 k-mesh) to 47 s (75 k-points, spin-polarised) on 4 vCPUs (Intel Xeon), summing to 87 s.", "r²SCAN+rVV10 relaxation (8 atoms, 75 k-points, 5 steps): 45 s on 4 vCPUs (Intel Xeon).", "r²SCAN+rVV10 single point with band energies, 2 runs (8 atoms, 75 k-points): 13 s (bands at 7 k-points) and 27 s (bands at 36 k-points) on 4 vCPUs (Intel Xeon).", "r²SCAN+rVV10+SOC single point with band energies (8 atoms, 3×3×3 k-mesh, bands at 9 k-points): 67 s on 4 vCPUs (Intel Xeon).", "Together these used 17 vCPU-minutes."]}}